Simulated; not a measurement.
{"material": "amorphous HfSiO₄ on SiGe", "family": "amorphous insulators on silicon, germanium and other cubic channels", "design": {"channel": "SiGe", "host": "Si", "guest": "Hf", "share": 0.5, "nitrogen": 0}, "what": "one cell of amorphous HfSiO₄", "formula": "Hf18O72Si18", "method": "Quenched from the melt with the learned potential PET-MAD, which also gave the vibrations, and relaxed with its cell in r²SCAN (our DFT code). The gap with vibrations is from one snapshot, so its difference from the gap at rest is noisy. A gap is at Γ. It passes over one filled level for every 20 anions, and up to as many empty ones that are spread over fewer than ten atoms. The optical permittivity is from r²SCAN in VASP.", "check_against_measurements": {"summary": "This method failed its check, against internal photoemission from one group on 12 channels and photoemission from seven groups on silicon. Between channels, a change in the insulator's conduction edge over the channel's valence edge was 0.68 eV off (root mean square), where 0.5 was allowed and predicting no change gives 0.70. A change of insulator was 0.69 eV off for electrons, against 0.64, and 0.87 for holes, against 0.92. Without silica, both were about twice as far off as predicting no change. Against internal photoemission, the conduction edges of insulators other than silica lay 0.5 eV too low on silicon, on average, and 0.5 eV too high on germanium. Barriers for holes were 0.7 eV too high on average, and Al₂O₃'s and HfO₂'s on silicon 0.9 to 2.3 eV too high. Nine of the alloy channels weren't compared, SiGe among them. The channel's gap, which the barrier for electrons subtracts, is unchecked, as are the density, the permittivity and the bonds.", "properties": {}}, "caveats": ["By our own rule, a cell is partly crystallised if its cations' strongest Bragg peak is over half a perfect crystal's. Glassy ones have 0.15 to 0.4 of it, and some lie between.", "The hybrid's gaps of these glasses can miss those of real films by about 2 eV either way. Silica's is 9.9 eV against a measured 8.9 (Afanas'ev and Stesmans, 2000)."], "quench_ps": 13.8, "partly_crystallised": false, "density_g_cm3": 5.183, "optical_permittivity_zz": 2.958, "gap_ev": {"r2scan": 5.053, "hse06": 6.194, "dielectric_dependent_pbe0": 7.832, "dielectric_dependent_pbe0_with_vibrations": 7.375}, "cations": {"Hf": {"anions_around": 6.0, "median_bond_angstrom": 2.088}, "Si": {"anions_around": 4.0, "median_bond_angstrom": 1.626}}, "largest_force_left_ev_angstrom": 0.03, "structure_from_learned_potential": {"lattice_angstrom": [[11.554, 0.0, 0.0], [0.0, 11.554, 0.0], [0.0, 0.0, 11.554]], "sites_fractional": [["O", 0.9206, 0.5626, 0.9309], ["Hf", 0.7049, 0.9215, 0.5319], ["O", 0.3959, 0.328, 0.7177], ["O", 0.0589, 0.6427, 0.7699], ["Si", 0.5699, 0.296, 0.3676], ["Hf", 0.1329, 0.122, 0.015], ["O", 0.0311, 0.4807, 0.6139], ["O", 0.5866, 0.4111, 0.4463], ["Hf", 0.4958, 0.3344, 0.0744], ["O", 0.2969, 0.6906, 0.0937], ["O", 0.0067, 0.9252, 0.4914], ["O", 0.2517, 0.8282, 0.7125], ["Si", 0.789, 0.5476, 0.8813], ["O", 0.6797, 0.4081, 0.1404], ["O", 0.5228, 0.3632, 0.909], ["O", 0.9923, 0.1346, 0.4069], ["Hf", 0.1648, 0.8716, 0.5671], ["Hf", 0.2255, 0.8638, 0.0916], ["O", 0.3125, 0.8764, 0.9279], ["O", 0.3003, 0.6536, 0.8679], ["O", 0.6317, 0.6387, 0.2046], ["O", 0.6873, 0.9605, 0.7355], ["O", 0.9619, 0.2525, 0.6265], ["O", 0.4089, 0.0681, 0.7763], ["O", 0.768, 0.7902, 0.6302], ["Hf", 0.2622, 0.1616, 0.7043], ["Si", 0.0075, 0.665, 0.8951], ["O", 0.5021, 0.752, 0.3573], ["O", 0.9347, 0.7834, 0.9065], ["O", 0.786, 0.4253, 0.8173], ["O", 0.1583, 0.3998, 0.2322], ["O", 0.2379, 0.5525, 0.6567], ["O", 0.4954, 0.5219, 0.0893], ["Si", 0.4601, 0.7426, 0.4866], ["Si", 0.5249, 0.3608, 0.7705], ["Si", 0.907, 0.0706, 0.8495], ["O", 0.817, 0.165, 0.8046], ["O", 0.1996, 0.4921, 0.0052], ["O", 0.3373, 0.8205, 0.483], ["O", 0.8817, 0.9826, 0.2181], ["Si", 0.106, 0.597, 0.6453], ["O", 0.4528, 0.6199, 0.5525], ["Hf", 0.801, 0.8429, 0.798], ["O", 0.4227, 0.0069, 0.3767], ["O", 0.5369, 0.4951, 0.7132], ["O", 0.3304, 0.8445, 0.2394], ["O", 0.3564, 0.5743, 0.2894], ["O", 0.5061, 0.7945, 0.0694], ["Si", 0.6345, 0.5443, 0.1058], ["Hf", 0.9411, 0.8799, 0.0649], ["O", 0.0901, 0.1181, 0.2081], ["Si", 0.3279, 0.9066, 0.3624], ["Si", 0.4561, 0.0849, 0.49], ["Hf", 0.3728, 0.4691, 0.61], ["O", 0.4854, 0.1697, 0.0487], ["O", 0.7788, 0.4691, 0.3398], ["Si", 0.1911, 0.3835, 0.092], ["Si", 0.2364, 0.6246, 0.9885], ["O", 0.092, 0.9493, 0.0031], ["Hf", 0.5229, 0.9455, 0.743], ["O", 0.1107, 0.6935, 0.9879], ["O", 0.1774, 0.3007, 0.6462], ["Si", 0.6072, 0.8753, 0.02], ["Si", 0.7671, 0.3643, 0.2473], ["O", 0.3439, 0.1229, 0.5585], ["O", 0.023, 0.1358, 0.8855], ["O", 0.2806, 0.031, 0.0893], ["Si", 0.766, 0.8925, 0.228], ["Hf", 0.7882, 0.2994, 0.7058], ["O", 0.1017, 0.7101, 0.5625], ["O", 0.4775, 0.3287, 0.266], ["Hf", 0.0345, 0.265, 0.2915], ["O", 0.6667, 0.9357, 0.1354], ["O", 0.8565, 0.9866, 0.9513], ["O", 0.7863, 0.3771, 0.5505], ["Si", 0.7184, 0.4625, 0.4676], ["Hf", 0.6264, 0.6509, 0.6565], ["O", 0.6903, 0.2612, 0.3045], ["Hf", 0.0332, 0.9852, 0.3179], ["Hf", 0.3935, 0.0609, 0.959], ["Hf", 0.3253, 0.4174, 0.3021], ["O", 0.1422, 0.0418, 0.6441], ["O", 0.7023, 0.5875, 0.5256], ["O", 0.2556, 0.158, 0.8936], ["O", 0.5425, 0.9681, 0.9295], ["Hf", 0.459, 0.6888, 0.1994], ["O", 0.7517, 0.6469, 0.7863], ["O", 0.3254, 0.3463, 0.1132], ["Si", 0.3293, 0.7846, 0.8203], ["O", 0.3337, 0.3925, 0.4663], ["O", 0.559, 0.7996, 0.5732], ["O", 0.6192, 0.277, 0.7138], ["O", 0.0786, 0.8599, 0.1958], ["Hf", 0.9645, 0.0746, 0.58], ["O", 0.9246, 0.9774, 0.7402], ["O", 0.1003, 0.2901, 0.053], ["O", 0.7024, 0.5652, 0.9876], ["O", 0.8312, 0.7858, 0.1616], ["O", 0.7999, 0.0591, 0.5459], ["O", 0.8921, 0.317, 0.2144], ["O", 0.6962, 0.8148, 0.9315], ["Si", 0.0616, 0.3458, 0.5795], ["O", 0.465, 0.7842, 0.7776], ["O", 0.5443, 0.0106, 0.5704], ["O", 0.7271, 0.8897, 0.3624], ["O", 0.1985, 0.9495, 0.3966], ["O", 0.0735, 0.3428, 0.4401], ["O", 0.5291, 0.1915, 0.4441]]}, "structure_after_r2scan": {"lattice_angstrom": [[11.872, -0.118, -0.115], [-0.118, 11.679, 0.113], [-0.115, 0.113, 11.256]], "sites_fractional": [["O", 0.9243, 0.5609, 0.9319], ["Hf", 0.7005, 0.9271, 0.5349], ["O", 0.4049, 0.335, 0.7186], ["O", 0.0613, 0.6415, 0.769], ["Si", 0.577, 0.295, 0.3673], ["Hf", 0.1303, 0.1186, 0.0157], ["O", 0.0362, 0.4773, 0.6172], ["O", 0.6002, 0.4089, 0.4435], ["Hf", 0.4975, 0.3353, 0.0704], ["O", 0.2952, 0.6924, 0.0983], ["O", 0.0039, 0.9259, 0.4932], ["O", 0.2322, 0.8333, 0.7202], ["Si", 0.7932, 0.5461, 0.8852], ["O", 0.679, 0.4057, 0.1393], ["O", 0.5412, 0.3628, 0.9061], ["O", 0.9936, 0.134, 0.4056], ["Hf", 0.156, 0.8705, 0.5672], ["Hf", 0.2193, 0.8623, 0.0967], ["O", 0.3086, 0.8798, 0.935], ["O", 0.2956, 0.6616, 0.869], ["O", 0.6286, 0.6309, 0.2111], ["O", 0.6862, 0.9578, 0.7308], ["O", 0.9613, 0.2511, 0.6313], ["O", 0.4057, 0.0681, 0.7757], ["O", 0.7684, 0.7931, 0.6278], ["Hf", 0.2586, 0.1572, 0.6998], ["Si", 0.0078, 0.6644, 0.8938], ["O", 0.4967, 0.7552, 0.3532], ["O", 0.9329, 0.7781, 0.905], ["O", 0.7857, 0.4222, 0.8272], ["O", 0.1677, 0.3876, 0.2312], ["O", 0.2386, 0.5538, 0.6562], ["O", 0.5023, 0.5208, 0.0788], ["Si", 0.46, 0.7471, 0.4872], ["Si", 0.535, 0.364, 0.764], ["Si", 0.8985, 0.0679, 0.8534], ["O", 0.8094, 0.1607, 0.8094], ["O", 0.1975, 0.4968, 0.0062], ["O", 0.3426, 0.8255, 0.4888], ["O", 0.8839, 0.9774, 0.2184], ["Si", 0.1094, 0.5948, 0.644], ["O", 0.454, 0.6224, 0.5506], ["Hf", 0.7964, 0.8423, 0.8002], ["O", 0.4146, 0.0146, 0.3724], ["O", 0.5477, 0.4979, 0.7072], ["O", 0.321, 0.8472, 0.2439], ["O", 0.3649, 0.5628, 0.2839], ["O", 0.506, 0.7949, 0.071], ["Si", 0.637, 0.5422, 0.1067], ["Hf", 0.9423, 0.8711, 0.0681], ["O", 0.088, 0.1193, 0.2063], ["Si", 0.3236, 0.911, 0.3665], ["Si", 0.4536, 0.0882, 0.4887], ["Hf", 0.3736, 0.4763, 0.6143], ["O", 0.4732, 0.1735, 0.0471], ["O", 0.7883, 0.4643, 0.3351], ["Si", 0.1981, 0.3814, 0.0869], ["Si", 0.2331, 0.6287, 0.9911], ["O", 0.0873, 0.9464, 0.0039], ["Hf", 0.5233, 0.954, 0.75], ["O", 0.1098, 0.695, 0.9903], ["O", 0.1754, 0.2972, 0.6493], ["Si", 0.6044, 0.8765, 0.0204], ["Si", 0.7704, 0.3594, 0.2442], ["O", 0.3444, 0.1278, 0.5542], ["O", 0.0097, 0.1345, 0.8959], ["O", 0.2734, 0.0292, 0.0936], ["Si", 0.7674, 0.8907, 0.2286], ["Hf", 0.7898, 0.3006, 0.7117], ["O", 0.1034, 0.7066, 0.5557], ["O", 0.4828, 0.3278, 0.2653], ["Hf", 0.0341, 0.265, 0.2892], ["O", 0.6703, 0.935, 0.1339], ["O", 0.8519, 0.9748, 0.9525], ["O", 0.7955, 0.3872, 0.5571], ["Si", 0.7278, 0.464, 0.4638], ["Hf", 0.6378, 0.6492, 0.6457], ["O", 0.6932, 0.2583, 0.3055], ["Hf", 0.0327, 0.9854, 0.3182], ["Hf", 0.3856, 0.0585, 0.9616], ["Hf", 0.3328, 0.4086, 0.3017], ["O", 0.1391, 0.0435, 0.6425], ["O", 0.7092, 0.5906, 0.5123], ["O", 0.2493, 0.1482, 0.8893], ["O", 0.539, 0.9744, 0.9356], ["Hf", 0.4631, 0.6819, 0.1975], ["O", 0.7565, 0.6438, 0.7851], ["O", 0.3307, 0.3524, 0.1048], ["Si", 0.32, 0.7939, 0.8224], ["O", 0.3389, 0.3932, 0.4717], ["O", 0.5644, 0.7969, 0.5712], ["O", 0.6245, 0.2819, 0.7054], ["O", 0.074, 0.8569, 0.2022], ["Hf", 0.962, 0.0761, 0.5806], ["O", 0.919, 0.9798, 0.7414], ["O", 0.1117, 0.2888, 0.0403], ["O", 0.7148, 0.5708, 0.9957], ["O", 0.8265, 0.7839, 0.164], ["O", 0.8019, 0.0602, 0.5419], ["O", 0.8913, 0.3125, 0.211], ["O", 0.683, 0.815, 0.9256], ["Si", 0.0609, 0.3437, 0.584], ["O", 0.4467, 0.8031, 0.7713], ["O", 0.5378, 0.0089, 0.5693], ["O", 0.7266, 0.8901, 0.3641], ["O", 0.1967, 0.9494, 0.4004], ["O", 0.0685, 0.342, 0.4404], ["O", 0.532, 0.1925, 0.4466]]}, "run_times": ["r²SCAN and HSE06 on the channel's crystal in our DFT code (8 atoms): 40 s on 16 vCPUs (AMD EPYC).", "melt, quench and vibrations of the glass with PET-MAD, 6 runs (108 atoms): 848 to 2,033 s each on 4 vCPUs (AMD EPYC, Intel Xeon).", "r²SCAN relaxation of the glass in our DFT code, 6 runs (108 atoms): 125 to 521 s each on 16 vCPUs (AMD EPYC, Intel Xeon).", "levels of the glass in our DFT code, once with HSE06 and twice with dielectric-dependent PBE0, 6 runs (108 atoms): 339 to 556 s each on 16 vCPUs (AMD EPYC).", "melt and quench of the insulator on the channel with PET-MAD, 10 runs (230 atoms): 612 to 1,210 s each on 16 vCPUs (AMD EPYC, Intel Xeon).", "r²SCAN relaxation of the stack in our DFT code, 10 runs (230 atoms): 181 to 719 s each on 16 vCPUs (AMD EPYC, Intel Xeon)."]}